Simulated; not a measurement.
{"formula": "MgIrAs", "space_group": "Pnma", "property": "Bader charges", "method": {"name": "r²SCAN, with Bader's analysis of the density", "program": "our DFT code", "known_error": "In our tests on over 100 crystals, our DFT code's and VASP's mean charges of an element differed by 0.01 e in the median, and by about 0.3 e at most, in perchlorates, where our DFT code's match a calculation with all the electrons."}, "notes": ["A Bader charge is not an oxidation state: in a salt it's usually smaller, and in an alloy it also counts how the atoms share the space.", "Our own script averages the atoms' charges, and gives any maximum of the density on a bond between two like atoms of a non-metal or metalloid to those atoms.", "Electrons between the atoms, as in an electride, count as an atom's unless the density has a maximum there.", "The values leave out spin–orbit coupling."], "values": {"mean_charges_e": {"Mg": 1.65, "Ir": -1.19, "As": -0.47}, "mean_basin_volumes_Å3": {"Mg": 5.8, "Ir": 24.1, "As": 19.3}}, "structure": {"cell": {"a": 6.517, "b": 4.144, "c": 7.289}, "sites": [["Mg", "4c", 0.0173, 0.25, 0.175], ["Ir", "4c", 0.1589, 0.25, 0.5519], ["As", "4c", 0.2864, 0.25, 0.8706]], "relaxed_in": "r²SCAN", "starting_structure": "a calculated one from the Alexandria database"}, "ground_state": {"method": "r²SCAN", "program": "our DFT code", "energy_above_hull_meV_per_atom": 92, "magnetic_order": "none"}, "run_times": {"this_property": ["Our DFT code, r²SCAN single point with Bader charges (12 atoms, 450 k-points): 70 s on 4 vCPUs (Intel Xeon)."]}}